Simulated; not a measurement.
{"formula": "CeEuCoH6", "space_group": "F-43m", "property": "effective masses", "method": {"name": "r²SCAN without spin–orbit coupling or phonons, as the bare bands' conductivity masses, averaged over each edge's carriers at 300 K", "program": "The DFT code and BoltzTraP2 26.3.1", "known_error": "Our tests don't cover masses that fail their checks, or that are from a gap under 0.1 eV."}, "notes": ["r²SCAN puts europium's filled 4f states too high, so the holes here may be theirs where a real crystal's aren't.", "The remaining notes are on the crystal's structure and ground state.", "r²SCAN leaves the 4f electron of trivalent Ce at the Fermi level, which can make an insulator a metal. A partly filled 4f shell has several states in r²SCAN, and a calculation can end in one that is up to 0.1 eV per atom above the lowest. r²SCAN can make the volume of a compound of divalent Eu 5% too small.", "r²SCAN puts europium's filled 4f states too high, so the real gap may be much wider than r²SCAN's.", "r²SCAN can choose the wrong magnetic order, or give one to a crystal that really has none.", "r²SCAN puts the magnetic metals Cr, Fe and Co too low in energy beside many of their compounds, so this crystal's energy above the hull may be too high."], "caution": "Some of these results are doubtful; see the notes after them.", "structure": {"cell": {"a": 7.24}, "sites": [["Ce", "4a", 0, 0, 0], ["Eu", "4b", 0.5, 0.5, 0.5], ["Co", "4c", 0.25, 0.25, 0.25], ["H", "24g", 0.017, 0.25, 0.25]], "relaxed_in": "r²SCAN", "starting_structure": "a calculated one, made by putting other elements into a structure from the Materials Project or the Crystallography Open Database and relaxing it with the learned potential PET-OMat"}, "values": {"electron_mass_mₑ": null, "hole_mass_mₑ": null}, "ground_state": {"method": "r²SCAN", "program": "dft", "energy_above_hull_meV_per_atom": 17, "magnetic_order": "antiferromagnetic", "kind_of_order_is_decided_in_this_method": false}, "notes_on_the_results": {"notes": ["Carrier masses, by BoltzTraP2 on the DFT code's bands in r²SCAN without spin–orbit coupling, whose gap is 0.08 eV. They are averaged over the carriers in all of a band edge's valleys at 300 K, with one relaxation time, and over magnetic domains. The figures in these notes are only a guide, and aren't given as values.", "Electrons: 1.96 mₑ in all directions. Their density-of-states mass, with all bands and valleys, is 2.85 mₑ. At the edge's own wavevector, the next band of its spin lies 0.15 eV higher. Among the states within 0.1 eV of the edge, that vertical distance falls to about 0.05 eV.", "Holes: 0.70 mₑ in all directions. Their density-of-states mass, with all bands and valleys, is 1.54 mₑ. At the edge's own wavevector, the next band of its spin lies 0.30 eV lower. Among the states within 0.1 eV of the edge, that vertical distance falls to about 0.20 eV.", "The magnetic cell is twice as large as the crystal's primitive cell. That folds the bands, so the next band can be the same one, brought from another wavevector.", "With a gap under 0.1 eV the masses are unsure, since a slight error in the levels could close it, or change a light mass greatly.", "The remaining notes are on the crystal's structure and ground state.", "The magnetic order is undecided, since the lowest states are too close to rank with confidence.", "In its magnetic order, a distortion strains the crystal by up to 0.5% and shifts atoms by up to 0.03 Å, which is averaged out in the structure that is given."]}, "run_times": {"this_property": ["r²SCAN single point with band energies, 6 runs (18 atoms, 512 k-points, spin-polarised): from 34 s (bands at 35 k-points) to 2.3 min (bands at 320 k-points) on 16 vCPUs (Intel Xeon), summing to 7.0 min.", "BoltzTraP2, band interpolation and Boltzmann transport (18 atoms, 22 bands, 352 irreducible k-points): 21 s on 4 vCPUs (AMD EPYC).", "Together these used 1.9 vCPU-hours."]}}